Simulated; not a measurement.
{"material": "amorphous SiO₂/largely crystalline HfO₂ with an oxide layer of 75% Sm and 25% P", "family": "dipole layers between amorphous silica and largely crystalline hafnia", "design": {"dopant": "Sm", "codopant": "P", "share": 25}, "added_cations_1e14_per_cm2": {"P": 1.81, "Sm": 5.44}, "method": "Learned potentials made this structure. NEP89 quenched the two films, and PET-MAD relaxed them, and then, with every mass set to 25 u, melted the middle of the stack at 5000 K, held it at 3200 K for 4.5 ps, cooled it to 1400 K in 9 ps and then to 100 K, and relaxed it. r²SCAN in our DFT code at 500 eV (PAW, Γ point, dipole correction) then relaxed it for up to 12 steps, towards 0.12 eV/Å. Atoms tagged 0 stayed where the potentials put them, and those tagged 2 moved as one body. The undoped stacks' and crystalline oxides' values were calculated beforehand in our DFT code, with the same PAW files. A threshold shift is the vacuum step of a blank, which is the same stack with a layer of HfO₂, less this stack's. The learned potential is poor for open 4f shells, so it melted Y in place of Sm, and only the DFT relaxation tells the two apart. There Sm is trivalent, with its 4f electrons held in the core, so their levels are left out of the gap. In trials with P alone, no chain of bonds joined the silica to the hafnia in 3 of 16 cells. The shift of such a cell is that of two separate faces with the oxide between them, and not of a bonded gate stack.", "check_against_measurements": {"summary": "This method missed its check against measured shifts twice. At first, against the stack with no layer, only three of La, Al, Y, Mg and Sc had the right sign, where four were asked. The blank was brought in after that, and Ti, Ta, Sr and three lanthanides were tried, the last with Y standing in for them in the melt. Differences between layers were then 0.32 V off (root mean square), where 0.25 was allowed and predicting no change gives 0.44. Against the blank, ten of the 11 shifts were too negative, and two of the three measured as positive weren't reproduced. The most negative shift was about twice the largest reported for it, and for the four new elements with negative measured shifts, differences were no better than predicting none. So the check supports a large change's direction, and not its size. Most measured doses are unknown, and two values are inferred from abstracts. The other elements, and the gap, thickness and energy, are unchecked.", "properties": {"threshold shift": {"bar": "missed, with differences between layers 0.32 V off, where 0.25 was allowed and predicting no change gives 0.44, and two of three measured positive shifts not reproduced", "least_change_taken_as_resolved": "0.75 V"}}}, "limits": "There is no silicon channel, gate metal or fixed charge, and the layer was put at the interface by hand. The potentials have no explicit long-range electrostatics. PET-MAD's energies favour large dipoles more than r²SCAN's do, so it probably exaggerates differences between layers. The slab's free faces can set its gap. The melt's height is fixed by an assumed volume for each oxide, which the added thickness mostly repeats.", "caution": "Some of these results are doubtful; see the notes after them.", "zero_of_the_shifts": "The blank only adds HfO₂ to HfO₂, which should shift nothing, yet its vacuum step lies 0.26 ± 0.05 V from that of the stack with no layer, for an unknown cause. So the zero of these shifts is unsure by about that much, and those from the blank were mostly more negative than the measured ones.", "cells": 126, "threshold_shift_V": {"mean": -0.531, "standard_error": 0.08}, "added_thickness_angstrom": {"mean": 3.112, "standard_error": 0.024}, "slab_gap_r2SCAN_plus_HSE06_opening_eV": {"mean": 4.965, "standard_error": 0.043}, "energy_per_cation_from_crystalline_oxide_eV": {"mean": -0.477, "standard_error": 0.028}, "single_cells_shifts_V": [0.37, -0.84, -1.11, -0.22, -1.97, -1.22, -1.0, 0.15, -0.22, -0.79, -1.76, -1.1, -1.84, 0.23, 0.36, -2.19, -1.33, 0.06, -1.61, 1.08, 0.03, -1.0, 0.16, 0.62, -0.7, -2.13, -1.28, -1.4, 0.68, -0.36, -0.86, -0.15, 0.56, -2.47, 0.09, -0.82, -0.63, 1.1, -0.37, -0.3, 1.74, 0.83, -1.7, 0.81, -0.38, -0.12, -1.19, -0.53, -0.5, -0.05, -0.58, -1.2, -0.03, 0.83, -0.42, 1.04, 0.29, -0.55, -0.23, -2.08, -1.5, -0.0, -0.65, -0.45, 0.04, -1.14, -0.45, -1.42, -1.0, 0.13, 0.38, -0.58, -0.18, -1.72, -2.23, -2.16, -0.4, -1.17, 0.19, 0.88, -0.96, -0.34, -0.58, -3.14, -0.62, -1.84, -1.26, -2.0, -0.04, -0.69, 0.65, -1.16, -1.38, -0.32, -1.37, 0.8, -0.89, -0.32, -0.2, 0.01, -1.1, -0.55, 0.86, -0.22, -0.07, -0.26, -0.5, -1.75, 0.24, -0.83, -2.45, 0.01, 0.97, -0.76, -1.02, -0.44, -0.29, 0.41, -0.91, -0.1, 1.01, -0.35, 0.07, -0.04, -1.59, 0.04], "report": "Means over 126 cells, each ± its standard error. Learned potentials melted, quenched and relaxed them, and r²SCAN relaxed their middles further.\nLeft out: 2 because the gap was under 0.2 eV.\nThreshold shift from the blank: −0.53 ± 0.08 V. Single cells scatter by 0.90 V, with quartiles of −1.13, −0.45 and +0.03 V.\nThat is a dipole of −0.19 ± 0.03 D for each added cation, counted positive where the hafnia's side is positive.\nFrom the stack with no layer, the shift would be −0.28 ± 0.09 V. The check against measurements didn't settle which zero is better.\nFormal ionic charges on the same atoms, with no electronic screening, would give −0.68 ± 0.29 V from the blank.\nIn 3 of the cells, HSE06 at fixed atoms moves the shift by −0.02 ± 0.02 V. That isn't included.\nNo measured shift was compared for P.\nNo measured shift was compared for Sm.\nP: effective coordination number 3.9, with P–O bonds of 1.54 Å. Of its oxygens, 14% also bind Si and 44% Hf. Its depths have a standard deviation of 1.4 Å.\nSm: effective coordination number 5.3, with Sm–O bonds of 2.32 Å. Of its oxygens, 36% also bind Si and 55% Hf. Its depths have a standard deviation of 2.0 Å.\nAgainst the stack with no layer, Si–O–Si bridges change by −1.0 ± 0.2 a cell, and oxygens on just one Si by +2.0 ± 0.4. Against the blank, whose HfO₂ itself opens about two bridges, they change by +1.0 ± 0.2 and −2.0 ± 0.4.\nThickness added to the stack with no layer: +3.11 ± 0.02 Å. The melt was held 3.07 Å taller, by an assumed 42.4 Å³ for each added cation with its oxygen, so this thickness mostly repeats an input.\nGap of the whole slab: 4.96 ± 0.04 eV, against 5.09 in the blank. It is r²SCAN's mean of 3.92 eV, plus the 1.05 eV that HSE06 adds in 3 of the cells.\nIn r²SCAN the highest filled state lies 95% on O, with 30% in the two unmelted outer layers. In r²SCAN the lowest empty state lies 48% on O, 40% on Hf, 8% on Si, with 64% in the two unmelted outer layers. A state's shares are as our DFT code divides it among the atoms, and another division would give other shares.\nEnergy to take in a cation from P₂O₅ (space group 62, relaxed in r²SCAN in VASP) and Sm₂O₃ (space group 206, relaxed in r²SCAN in VASP): −0.48 ± 0.03 eV. It includes what the fast quench leaves in the glass.\nThe learned potential is poor for open 4f shells, so it melted Y in place of Sm, and only the DFT relaxation tells the two apart. There Sm is trivalent, with its 4f electrons held in the core, so their levels are left out of the gap.\nIn trials with P alone, no chain of bonds joined the silica to the hafnia in 3 of 16 cells. The shift of such a cell is that of two separate faces with the oxide between them, and not of a bonded gate stack.\nr²SCAN's root mean square force on the melted atoms was 0.52 eV/Å before it relaxed them. The largest force left in a cell has a median of 0.11 eV/Å, and is at most 2.28.", "notes_on_the_results": {"known_limit": "Where our DFT code holds a lanthanide's 4f shell in the core, it uses pslibrary's PAW files with an added f projector. That projector was set by agreement with VASP, so a repeat in VASP isn't wholly independent. "}, "run_times": ["melt and quench of 2 cells with the learned potential PET-MAD, 64 runs (166 atoms): 2,978 to 6,451 s each on 4 vCPUs (AMD EPYC, Intel Xeon).", "r²SCAN relaxation in our DFT code, 128 runs (166 atoms): 169 to 1,270 s each on 16 vCPUs (AMD EPYC, Intel Xeon).", "HSE06 single point in our DFT code, 3 runs (166 atoms): 434 to 578 s each on 16 vCPUs (AMD EPYC)."]}